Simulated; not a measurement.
{"formula": "Ca2Pb", "space_group": "Pnma", "property": "refractive index and optical absorption", "method": {"name": "r²SCAN by independent particles, moved to HSE06's gap, without excitons, local fields, phonons or spin–orbit coupling", "program": "dft", "known_error": "In our test on PbTe, whose gap spin–orbit coupling nearly closes, this method falsely made it a solar cell of 28% efficiency."}, "notes": ["If p, d or f levels of Pb form a band edge, spin–orbit coupling mixes them, which can brighten a weak or forbidden transition, though not one that parity forbids, and can shrink the spread between polarisations.", "The remaining notes are on the crystal's structure and ground state.", "The ground state's two gaps alone don't show whether spin–orbit coupling has inverted the bands.", "Without spin–orbit coupling, the gap in r²SCAN of a compound of Pb, Bi or Po can be far wider than the real one, as it is in PbTe and Bi₂Te₃.", "With spin–orbit coupling a gap in r²SCAN is usually too narrow, unless the bands are inverted, so it needn't be nearer the real one than the gap without."], "caution": "Some of these results are doubtful; see the notes after them.", "values": {"refractive_index_at_long_wavelengths": 4.0, "electronic_permittivity": 16.0, "refractive_index_at_589_nm": 4.05, "refractive_index_at_589_nm_by_polarisation": {"along a": 3.76, "along b": 3.63, "along c": 4.73}, "birefringence_at_long_wavelengths": 0.246, "birefringence_at_589_nm": 1.1, "abbe_number": null, "onset_of_direct_absorption_at_1_per_μm_eV": 1.1, "onset_above_band_gap_eV": 0.74, "onset_of_direct_absorption_at_10_per_μm_eV": 1.42, "direct_absorption_at_589_nm_per_μm": 78, "efficiency_of_an_ideal_solar_cell_0.5_μm_thick_by_direct_absorption_percent": 5.5}, "structure": {"cell": {"a": 7.991, "b": 5.111, "c": 9.581}, "sites": [["Ca", "4c", 0.021, 0.25, 0.184], ["Ca", "4c", 0.1575, 0.25, 0.5717], ["Pb", "4c", 0.2507, 0.25, 0.8928]], "relaxed_in": "r²SCAN", "starting_structure": "a calculated one from the Materials Project"}, "ground_state": {"method": "r²SCAN", "program": "dft", "energy_above_hull_meV_per_atom": 0, "magnetic_order": "none"}, "notes_on_the_results": {"notes": ["Spin–orbit coupling takes much of HSE06's gap, so this spectrum, which lacks it, may be far from the real one.", "Every transition is moved up by 0.05 eV, which makes the least direct gap 0.36 eV, as in HSE06. That is also its band gap.", "The transition across r²SCAN's least direct gap, at Γ, is forbidden or nearly so: its Kane energy 2|p|²/m is under 0.01 eV. The first transition at that point whose mean Kane energy is 1 eV or more lies 0.29 eV higher.", "Direct absorption that is under 1 per μm, but can still matter in a thick piece, begins at the least direct gap of 0.36 eV.", "Some polarisation reaches 1 per μm at 0.73 eV, and at 1.29 eV all of them do, a spread of 0.56 eV. By axis, it is first reached at 0.73 eV along a, 1.11 eV along b and 1.29 eV along c.", "Up to 7 eV, the mean ε₂, smoothed, has a peak of 30 at 2.0 eV.", "Light of 589 nm lies above the direct gap, so the index there is the real part of a complex one, which we haven't tested and which can change fast with the wavelength. The mean index doesn't rise from 656 nm to 486, where it is 5.17 and 2.73, so it has no Abbe number.", "Sunlight (AM1.5G) offers 67.4 mA/cm² above the band gap of 0.36 eV, of which a film 500 nm thick on a mirror, with no reflection at its front, absorbs 50.2. With only the radiative loss of a perfect absorber with that gap, a film's efficiency would be 5.5%.", "Spin–orbit coupling, which is left out, narrows the least direct gap by 0.15 eV, and may move the onsets by as much. A solar cell's efficiency could be far from this one.", "Spin–orbit coupling may invert these bands, which would make this spectrum's edge false.", "The onsets share the error of HSE06's gap. In our tests on 27 semiconductors to which it gave under 1 eV, HSE06 missed the measured gap by 0.2 eV on average."]}, "run_times": {"this_property": ["HSE06 single point with band energies (12 atoms, 54 k-points, bands at 5 k-points): 38 s on 16 vCPUs (AMD EPYC).", "r²SCAN single point with independent-particle optics, 2 runs (12 atoms, 90 k-points): 31 s (1 k-point for the optics, 57 empty bands) and 13 min (108 empty bands) on 4 vCPUs (AMD EPYC).", "Together these used 65 vCPU-minutes."]}}